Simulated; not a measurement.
{"formula": "Sc5In2Bi2", "space_group": "Cmce", "property": "electric field gradients and quadrupole couplings", "method": {"name": "r²SCAN+rVV10", "program": "dft", "known_error": "In our tests on 74 crystals, none a known magnet or with a U, 83 quadrupole couplings lay typically 10% from the measured ones, but small ones can be far off, and in four salts with nearly degenerate d orbitals Fe's Mössbauer splittings were mostly 1.6 to 3 times too large."}, "notes": ["The gradients are for atoms at rest. Vzz is the tensor's principal value of largest size. A coupling is the size of eQVzz/h, for the isotope's tabulated quadrupole moment Q (Stone, IAEA, INDC(NDS)-0833, 2021, and for Bi arXiv:2503.19488). A site's number counts its element's sites in the structure's order. The gradients are calculated with harder PAW data than usual, which can change the gradients at elements other than Bi by about a tenth.", "Spin–orbit coupling is left out, which can move the gradients at and beside In and Bi. In our tests it moved some heavy elements' by next to nothing, and Bi's in Bi₂Se₃ by over half.", "The gradients are those of the magnetic state, whose order, uneven filling of the orbitals or slight distortion can give a site a gradient or an asymmetry that the structure's symmetry forbids. Where it makes a site's atoms differ, the largest is given. An NQR line leaves out the hyperfine field of that order, which would split it."], "caution": "Some of these results are doubtful; see the notes after them.", "structure": {"cell": {"a": 14.816, "b": 7.724, "c": 7.727}, "sites": [["Sc", "4a", 0, 0, 0], ["Sc", "16g", 0.1316, 0.1667, 0.3341], ["In", "8f", 0, 0.1334, 0.6325], ["Bi", "8d", 0.2055, 0, 0]], "relaxed_in": "r²SCAN+rVV10", "starting_structure": "a calculated one from the Alexandria database"}, "values": {"sites": {"Sc1": {"Vzz_1e21_V_per_m2": 3.17, "asymmetry": 0.07, "isotope": "45Sc", "quadrupole_coupling_size_MHz": 16.9, "highest_NQR_line_MHz": 3.61}, "Sc2": {"Vzz_1e21_V_per_m2": -0.99, "asymmetry": 0.72, "isotope": "45Sc", "quadrupole_coupling_size_MHz": 5.28, "highest_NQR_line_MHz": 1.07}, "In": {"Vzz_1e21_V_per_m2": 8.51, "asymmetry": 0.05, "isotope": "115In", "quadrupole_coupling_size_MHz": 159, "highest_NQR_line_MHz": 26.5}, "Bi": {"Vzz_1e21_V_per_m2": 6.05, "asymmetry": 0.94, "Vzz_axis": "at 79° to its shortest bond (to Sc)", "isotope": "209Bi", "quadrupole_coupling_size_MHz": 61.8, "highest_NQR_line_MHz": 9.52}}}, "ground_state": {"method": "r²SCAN+rVV10", "program": "dft", "energy_above_hull_meV_per_atom": 0, "magnetic_order": "ferromagnetic", "kind_of_order_is_decided_in_this_method": false}, "notes_on_the_results": {"notes": ["By Löwdin's projections, Bi's p orbital along the axis of Vzz holds 1.34 electrons, and the two across it 1.35 each on average. These counts move charge from anions to cations, so they compare only between sites with like neighbours, and to about 0.03 electron. In our tests an imbalance of under 0.2 electron followed the gradient poorly.", "At Sc1, Sc2 and In, a coarser mesh of k-points may change the gradient by up to a quarter, or by 0.04 × 10²¹ V/m² where it is small.", "Where the asymmetry is near 1, Vzz's sign and axis say little.", "The remaining notes are on the crystal's structure and ground state.", "The magnetic order is undecided, since the lowest states are too close to rank with confidence. DFT often gives a metal weak moments that the real one lacks, so this one's may not be real."]}, "run_times": {"this_property": ["r²SCAN+rVV10 single point with electric field gradients, 2 runs (18 atoms, spin-polarised, 800 eV cutoff): 2.7 min (200 k-points) and 7.3 min (560 k-points) on 16 vCPUs (AMD EPYC).", "r²SCAN+rVV10 single point (18 atoms, 200 k-points, spin-polarised): 81 s on 16 vCPUs (AMD EPYC).", "Together these used 3.0 vCPU-hours."]}}